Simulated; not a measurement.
{"formula": "GdSeCl", "space_group": "Pmmn", "property": "effective masses", "method": {"name": "r²SCAN+rVV10 without spin–orbit coupling or phonons, as the bare bands' conductivity masses, averaged over each edge's carriers at 300 K", "program": "The DFT code and BoltzTraP2 26.3.1"}, "notes": ["The layers lie in the ab plane.", "A carrier's mass is the harmonic mean over directions.", "The distance to the next band is the least at one k-point, among the states within 0.1 eV of the edge.", "The masses are averaged over magnetic domains.", "Spin–orbit coupling on its heavy atoms can change the masses markedly.", "The moments are held in their order, which a real crystal may have lost at 300 K. Another order, even of nearly the same energy, can halve or double a heavy mass.", "The remaining notes are on the crystal's structure and ground state.", "The gap in r²SCAN+rVV10 is typically 20 to 30% too narrow, by our tests.", "r²SCAN+rVV10 can choose the wrong magnetic order, or give one to a crystal that really has none."], "caution": "Some of these results are doubtful; see the notes after them.", "values": {"electron_mass_mₑ": 6.1, "electron_masses_by_direction_mₑ": {"along a": 4.4, "along b": 4.5, "along c": 25}, "electron_mass_within_layers_mₑ": 4.5, "electron_density_of_states_mass_mₑ": 9.2, "effective_density_of_conduction_states_at_300_K_per_cm3": 7e+20, "distance_to_the_next_conduction_band_of_its_spin_eV": 0.0, "hole_mass_mₑ": 0.79, "hole_masses_by_direction_mₑ": {"along b": 0.4, "along a": 0.78, "along c": 35}, "hole_mass_within_layers_mₑ": 0.53, "hole_density_of_states_mass_mₑ": 2.2, "effective_density_of_valence_states_at_300_K_per_cm3": 8.4e+19, "distance_to_the_next_valence_band_of_its_spin_eV": 0.0}, "structure": {"origin_choice": 2, "cell": {"a": 4.112, "b": 5.642, "c": 7.548}, "sites": [["Gd", "2a", 0.25, 0.25, 0.1623], ["Se", "2b", 0.25, 0.75, 0.1079], ["Cl", "2b", 0.25, 0.75, 0.607]], "relaxed_in": "r²SCAN+rVV10", "starting_structure": "a calculated one, made by putting other elements into a structure from the Materials Project or the Crystallography Open Database and relaxing it with the learned potential PET-OMat"}, "ground_state": {"method": "r²SCAN+rVV10", "program": "dft", "energy_above_hull_meV_per_atom": 40, "magnetic_order": "antiferromagnetic"}, "notes_on_the_results": {"notes": ["The magnetic cell is twice as large as the crystal's primitive cell. That folds the bands, so the next band can be the same one, brought from another wavevector.", "The remaining notes are on the crystal's structure and ground state.", "Another structure of this formula, one built by analogy with a form of LaSeCl, in space group Pnma, lies 19 meV per atom below the crystal."], "on_the_method": {"known_error": "We have no test on magnets or on bands as narrow as its electrons', whose masses depend strongly on the functional, and whose real carriers often hop as small polarons."}}, "run_times": {"this_property": ["r²SCAN+rVV10 single point with band energies, 7 runs (12 atoms, 128 k-points, spin-polarised): from 11 s (bands at 1 k-point) to 51 s (bands at 320 k-points) on 16 vCPUs, summing to 3.6 min.", "BoltzTraP2, band interpolation and Boltzmann transport (12 atoms, 36 bands, 815 irreducible k-points): 47 s on 4 vCPUs (Intel Xeon).", "Together these used 61 vCPU-minutes."]}}